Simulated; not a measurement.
{"formula": "La5Al2Ge", "space_group": "I4/mcm", "property": "relaxed structure and formation energy", "method": {"name": "r²SCAN", "program": "dft", "known_error": "On alloys and other crystals with few anions or none in our tests, it missed measured formation enthalpies by 0.05 eV per atom and volumes by 1.5% on average. Its competing phases and elements may have used any of our builds. Put on one zero, their energies agreed within 0.13 meV per atom in nine of ten, but about one magnetic run in fifty ended in another state."}, "notes": ["A learned potential took the relaxation's first steps, and DFT finished it. No distortion of lower symmetry was looked for, except any that an order of spins or orbitals brings, so the crystal may be unstable against one.", "The hull is built from a list of measured and predicted phases of these elements, in the same method. Most of those were relaxed by a learned potential and then loosely by DFT, which in a few left the potential's cell as it was.", "The states at the Fermi level are averaged over about 0.1 eV.", "A label such as La1 counts that element's sites, in the structure's order.", "The formation energy is relative to double hcp La, fcc Al and diamond Ge.", "Our list of phases has no other structure of this formula, so none was compared."], "caution": "Some of these results are doubtful; see the notes after them.", "values": {"formation_energy_eV_per_atom": -0.492, "energy_above_hull_meV_per_atom": 36, "cohesive_energy_eV_per_atom": 4.33, "band_gap_eV": 0.0, "states_at_fermi_level_per_eV_per_atom": 0.79, "unenhanced_sommerfeld_coefficient_mJ_per_K2_per_mol_of_atoms": 1.86, "density_g_per_cm3": 5.69, "volume_Å3_per_atom": 29.97, "magnetic_order": "ferrimagnetic", "kind_of_order_is_decided_in_this_method": false, "net_moment_μB_per_formula_unit": 0.22, "dimensions_of_bonding": 3, "is_polar": false, "nearest_neighbours_Å": {"Al–Al": 2.83, "La–La": 3.11, "La–Ge": 3.25}, "neighbours": {"La1": "2 Ge at 3.25 Å, 4 Al at 3.44 Å and 8 La at 3.75 Å", "La2": "6 La (1 at 3.11 and 5 at 3.75 to 4.00 Å), 3 Al (2 at 3.23 and 1 at 3.24 Å) and 2 Ge at 3.41 Å", "Al": "1 Al at 2.83 Å and 8 La (4 at 3.23, 2 at 3.24 and 2 at 3.44 Å)", "Ge": "10 La (2 at 3.25 and 8 at 3.41 Å)"}, "lowest_mixture_of_other_formulas": [{"formula": "La3Al", "space_group": "P6_3/mmc", "share_of_atoms": 0.417, "formation_energy_eV_per_atom": -0.259, "structure_is_from": "the Materials Project"}, {"formula": "LaAl", "space_group": "Cmcm", "share_of_atoms": 0.292, "formation_energy_eV_per_atom": -0.466, "structure_is_from": "the Materials Project"}, {"formula": "La4Ge3", "space_group": "I-43d", "share_of_atoms": 0.292, "formation_energy_eV_per_atom": -0.974, "structure_is_by_analogy": true}], "energy_above_that_mixture_meV_per_atom": 36}, "structure": {"cell": {"a": 8.584, "c": 13.017}, "sites": [["La", "4c", 0, 0, 0], ["La", "16l", 0.1739, 0.6739, 0.1537], ["Al", "8h", 0.3834, 0.8834, 0], ["Ge", "4a", 0, 0, 0.25]], "relaxed_in": "r²SCAN", "before_relaxation": {"source": "a calculated one from the Alexandria database", "space_group": "I4/mcm", "cell": {"a": 8.522, "c": 13.085}, "sites": [["La", "4c", 0, 0, 0], ["La", "16l", 0.1741, 0.6741, 0.1539], ["Al", "8h", 0.3831, 0.8831, 0], ["Ge", "4a", 0, 0, 0.25]]}}, "notes_on_the_results": {"notes": ["The relaxed crystal is itself among the listed phases, one from Alexandria.", "The magnetic order is undecided, since the lowest states are too close to rank with confidence. DFT often gives a metal weak moments that the real one lacks, so this one's may not be real."]}, "run_times": {"relaxation_and_ground_state": ["The learned potential PET-MAD, first guess at the structure, which DFT may not use (16 atoms): 15 s on 4 vCPUs (AMD EPYC).", "r²SCAN single point, 4 runs (16 atoms): from 22 s (5×5×5 k-mesh, light settings) to 43 s (3×3×3 k-mesh, spin-polarised) on 4 vCPUs (AMD EPYC), summing to 2.2 min.", "r²SCAN single point, 9 runs (spin-polarised): from 16 s to 58 s (both of those: 16 atoms, 5×5×5 k-mesh, light settings) on 16 vCPUs (AMD EPYC), summing to 4.4 min.", "r²SCAN relaxation, 3 runs (16 atoms): from 12 s (75 k-points, 5 steps) to 73 s (5×5×5 k-mesh, spin-polarised, 7 steps) on 16 vCPUs (AMD EPYC), summing to 1.8 min.", "r²SCAN single point with band energies (16 atoms, 200 k-points, bands at 61 k-points, spin-polarised): 46 s on 16 vCPUs (AMD EPYC).", "Together these used 2.0 vCPU-hours."]}}